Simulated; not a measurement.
{"formula": "FeCo2Ir9", "space_group": "P4/mmm", "property": "electric field gradients and quadrupole couplings", "method": {"name": "r²SCAN", "program": "dft", "known_error": "These runs use the DFT code's usual PAW data, as the ground state did."}, "notes": ["The gradients are for atoms at rest. Vzz is the tensor's principal value of largest size. A coupling is the size of eQVzz/h, for the isotope's tabulated quadrupole moment Q (Stone, IAEA, INDC(NDS)-0833, 2021). A site's number counts its element's sites in the structure's order.", "Spin–orbit coupling is left out, which can move the gradients at and beside Ir. In our tests it moved some heavy elements' by next to nothing, and Bi's in Bi₂Se₃ by over half.", "The gradients are those of the magnetic state, whose order, uneven filling of the orbitals or slight distortion can give a site a gradient or an asymmetry that the structure's symmetry forbids. Where it makes a site's atoms differ, the largest is given. An NQR line leaves out the hyperfine field of that order, which would split it.", "The remaining notes are on the crystal's structure and ground state.", "r²SCAN puts the magnetic metals Cr, Fe and Co too low in energy beside many of their compounds, so one that has been made can seem unstable, most of all where that element is among its competing phases.", "r²SCAN can give a metal moments that are too large, or that the real one lacks, and can choose the wrong order."], "caution": "Some of these results are doubtful; see the notes after them.", "structure": {"cell": {"a": 3.8, "c": 11.329}, "sites": [["Fe", "1a", 0, 0, 0], ["Co", "2g", 0, 0, 0.333], ["Ir", "1c", 0.5, 0.5, 0], ["Ir", "2e", 0, 0.5, 0.5], ["Ir", "2h", 0.5, 0.5, 0.334], ["Ir", "4i", 0, 0.5, 0.1678]], "relaxed_in": "r²SCAN", "starting_structure": "a calculated one from the Alexandria database"}, "values": {"sites": {"Fe": {"Vzz_1e21_V_per_m2": -0.71, "asymmetry": 0.0}, "Co": {"Vzz_1e21_V_per_m2": -1.9, "asymmetry": 0.0, "isotope": "59Co", "quadrupole_coupling_size_MHz": 19.3, "highest_NQR_line_MHz": 4.13}, "Ir1": {"Vzz_1e21_V_per_m2": -4.14, "asymmetry": 0.0, "Vzz_axis": "along c", "isotope": "191Ir", "quadrupole_coupling_size_MHz": 81.7, "highest_NQR_line_MHz": 40.9}, "Ir2": {"Vzz_1e21_V_per_m2": -8.3, "asymmetry": 0.06, "Vzz_axis": "at right angles to c", "isotope": "191Ir", "quadrupole_coupling_size_MHz": 164, "highest_NQR_line_MHz": 81.9}, "Ir3": {"Vzz_1e21_V_per_m2": -6.37, "asymmetry": 0.0, "Vzz_axis": "along c", "isotope": "191Ir", "quadrupole_coupling_size_MHz": 126, "highest_NQR_line_MHz": 62.8}, "Ir4": {"Vzz_1e21_V_per_m2": -7.73, "asymmetry": 0.08, "Vzz_axis": "at right angles to c", "isotope": "191Ir", "quadrupole_coupling_size_MHz": 153, "highest_NQR_line_MHz": 76.3}}}, "ground_state": {"method": "r²SCAN", "program": "dft", "energy_above_hull_meV_per_atom": 46, "magnetic_order": "antiferromagnetic"}, "notes_on_the_results": {"notes": ["At Ir1, a coarser mesh of k-points changes the gradient by 6%.", "By Löwdin's projections in the DFT code, Ir2's d orbitals hold 7.93 electrons, and dxy + dx²−y² − (dxz + dyz)/2 − dz² is +0.08, with z along the axis of Vzz; Ir3's d orbitals hold 7.93 electrons, and dxy + dx²−y² − (dxz + dyz)/2 − dz² is +0.10, with z along the axis of Vzz; Ir4's d orbitals hold 7.94 electrons, and dxy + dx²−y² − (dxz + dyz)/2 − dz² is +0.08, with z along the axis of Vzz. These counts move charge from anions to cations, so they compare only between sites with like neighbours, and to about 0.03 electron. A positive imbalance makes Vzz more positive, but uneven p orbitals, which aren't counted, often outweigh it.", "The gradient at Ir1, Ir2, Ir3 and Ir4 is less sure than the known error says.", "At Fe and Co, a coarser mesh of k-points may change the gradient by up to a quarter, or by 0.04 × 10²¹ V/m² where it is small."]}, "run_times": {"this_property": ["r²SCAN single point with electric field gradients (24 atoms, 576 k-points, spin-polarised): 3.5 min on 16 vCPUs (Intel Xeon).", "r²SCAN single point with electric field gradients on a coarser k-mesh as a check (24 atoms, 294 k-points, spin-polarised): 3.5 min on 16 vCPUs (Intel Xeon).", "r²SCAN single point (24 atoms, 294 k-points, spin-polarised): 34 s on 16 vCPUs (AMD EPYC).", "Together these used 2.0 vCPU-hours."]}}